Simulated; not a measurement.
{"formula": "Li4BeN2", "space_group": "R-3m", "property": "refractive index and optical absorption", "method": {"name": "r²SCAN by independent particles, moved to HSE06's gap, without excitons, local fields, phonons or spin–orbit coupling", "program": "dft", "known_error": "In our tests on 54 crystals with direct gaps over 1.2 eV, it missed the refractive index measured below the gap by 3% on average, while Abbe numbers were about a quarter too high, and absorption near the edge was often only half the measured."}, "notes": ["The onsets share the error of HSE06's gap. In our tests on 150 semiconductors to which it gave 1 to 4 eV, HSE06 missed the measured gap by 0.3 eV on average, and was up to about 1 eV too narrow in ionic ones.", "The remaining notes are on the crystal's structure and ground state.", "The gap in r²SCAN is typically 20 to 30% too narrow, by our tests."], "structure": {"cell": {"a": 3.591, "c": 17.372}, "sites": [["Li", "6c", 0, 0, 0.2042], ["Li", "6c", 0, 0, 0.4079], ["Be", "3a", 0, 0, 0], ["N", "6c", 0, 0, 0.0879]], "relaxed_in": "r²SCAN", "starting_structure": "a calculated one, made by putting other elements into a structure from the Materials Project or the Crystallography Open Database and relaxing it with the learned potential PET-OMat"}, "values": {"refractive_index_at_long_wavelengths": 2.03, "electronic_permittivity": 4.13, "refractive_index_at_589_nm": 2.12, "refractive_index_at_589_nm_by_polarisation": {"across c": 2.01, "along c": 2.31}, "birefringence_at_long_wavelengths": 0.249, "birefringence_at_589_nm": 0.295, "abbe_number": 17, "onset_of_direct_absorption_at_1_per_μm_eV": 3.95, "onset_above_band_gap_eV": 0.91, "onset_of_direct_absorption_at_10_per_μm_eV": 4.39, "direct_absorption_at_589_nm_per_μm": 0, "efficiency_of_an_ideal_solar_cell_0.5_μm_thick_by_direct_absorption_percent": 0.3}, "ground_state": {"method": "r²SCAN", "program": "dft", "energy_above_hull_meV_per_atom": 0, "magnetic_order": "none"}, "notes_on_the_results": {"notes": ["Every transition is moved up by 0.61 eV, which makes the least direct gap 3.59 eV, as in HSE06. The band gap in HSE06 is 3.04 eV, and without phonons nothing is absorbed between the two.", "The transition across r²SCAN's least direct gap, at Γ, is forbidden or nearly so: its Kane energy 2|p|²/m is under 0.01 eV. The first transition at that point whose mean Kane energy is 1 eV or more lies 0.49 eV higher.", "Direct absorption that is under 1 per μm, but can still matter in a thick piece, begins at the least direct gap of 3.59 eV.", "Some polarisation reaches 1 per μm at 3.80 eV, and at 4.14 eV all of them do, a spread of 0.34 eV. By axis, it is first reached at 3.80 eV across c and 4.14 eV along c.", "Up to 11 eV, the mean ε₂, smoothed by 0.1 eV, has peaks of 7.4 at 5.2 eV, 4.6 at 7.4 eV and 4.6 at 9.5 eV.", "Sunlight (AM1.5G) offers 1.6 mA/cm² above the band gap of 3.04 eV, of which a film 500 nm thick on a mirror, with no reflection at its front, absorbs 0.1 by direct transitions. With only the radiative loss of a perfect absorber with that gap, a film's efficiency would be 0.3%. With so indirect a gap a real film also absorbs with a phonon's help, as silicon does, and could be far more efficient."]}, "run_times": {"this_property": ["HSE06 single point with band energies (7 atoms, 196 k-points, bands at 1 k-point): 3 s on 16 vCPUs (Intel Xeon 6975P-C).", "r²SCAN single point with independent-particle optics (7 atoms, 256 k-points, 30 bands, k·p interpolation between the k-points): 17 s on 4 vCPUs (Intel Xeon).", "r²SCAN single point with independent-particle optics (7 atoms, 256 k-points, 1 k-point for the optics, 11 empty bands): 4 s on 4 vCPUs (Intel Xeon).", "Together these used 2.2 vCPU-minutes."]}}